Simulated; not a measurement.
{"formula": "NH4PO2N2H4", "space_group": "P2_1/c", "property": "effective masses", "method": {"name": "r²SCAN+rVV10 without spin–orbit coupling or phonons, as the bare bands' conductivity masses, averaged over each edge's carriers at 300 K", "program": "The DFT code and BoltzTraP2 26.3.1"}, "notes": ["A carrier's mass is the harmonic mean over directions.", "The distance to the next band is the least at one k-point, among the states within 0.1 eV of the edge.", "A density-of-states mass gives the effective density of states at 300 K, and can lie under the conductivity mass where a band isn't parabolic.", "The remaining notes are on the crystal's structure and ground state.", "In a crystal of molecules, the gap in r²SCAN+rVV10 was typically 35 to 45% narrower than by G₀W₀ in our tests."], "caution": "Some of these results are doubtful; see the notes after them.", "values": {"electron_mass_mₑ": 0.52, "electron_masses_by_direction_mₑ": {"at 3° from the normal to the bc plane": 0.49, "along b": 0.52, "at 3° from c": 0.54}, "electron_density_of_states_mass_mₑ": 0.51, "effective_density_of_conduction_states_at_300_K_per_cm3": 9.2e+18, "conduction_bottom_at": "Γ", "distance_to_the_next_conduction_band_eV": 1.9, "hole_mass_mₑ": 6.7, "hole_masses_by_direction_mₑ": {"at 19° from a": 4.4, "at 19° from the normal to the ab plane": 6.0, "along b": 20}, "hole_density_of_states_mass_mₑ": 6.0, "effective_density_of_valence_states_at_300_K_per_cm3": 3.7e+20, "valence_top_at": "Γ", "distance_to_the_next_valence_band_eV": 0.0}, "structure": {"cell": {"a": 6.895, "b": 8.223, "c": 8.935, "beta": 112.26}, "sites": [["P", "4e", 0.2043, 0.1621, 0.4272], ["O", "4e", 0.0283, 0.7037, 0.1319], ["O", "4e", 0.3444, 0.1937, 0.9379], ["N", "4e", 0.2304, 0.0299, 0.2958], ["N", "4e", 0.2396, 0.6307, 0.4597], ["N", "4e", 0.2947, 0.0724, 0.6085], ["H", "4e", 0.1274, 0.5641, 0.7601], ["H", "4e", 0.1579, 0.6789, 0.5254], ["H", "4e", 0.1614, 0.6607, 0.3388], ["H", "4e", 0.2096, 0.5276, 0.1144], ["H", "4e", 0.2527, 0.5054, 0.469], ["H", "4e", 0.3088, 0.1472, 0.7033], ["H", "4e", 0.381, -0.0085, 0.3222], ["H", "4e", 0.3927, 0.6751, 0.5002]], "relaxed_in": "r²SCAN+rVV10", "starting_structure": "a calculated one from the Materials Project"}, "ground_state": {"method": "r²SCAN+rVV10", "program": "dft", "energy_above_hull_meV_per_atom": 0, "magnetic_order": "none"}, "notes_on_the_results": {"on_the_method": {"known_error": "We have no test on crystals of molecules or on bands as narrow as its holes', whose masses depend strongly on the functional, and whose real carriers often hop as small polarons."}}, "run_times": {"this_property": ["r²SCAN+rVV10 single point with band energies, 5 runs (56 atoms, 24 k-points): from 14 s (bands at 42 k-points) to 45 s (bands at 221 k-points) on 16 vCPUs (AMD EPYC), summing to 2.3 min.", "BoltzTraP2, band interpolation and Boltzmann transport (56 atoms, 5 bands, 397 irreducible k-points): 4 s on 4 vCPUs (AMD EPYC).", "Together these used 38 vCPU-minutes."]}}